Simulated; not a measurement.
{"formula": "Sc6PdSn2", "space_group": "P-62m", "property": "a calculation that gave no result", "of": {"calculation": "magnetocrystalline anisotropy", "settings": {"functional": "r2SCAN", "self-consistent": false}}, "method": {"name": "magnetocrystalline anisotropy, for the crystal as relaxed in r²SCAN", "program": "dft"}, "notes": ["The remaining notes are on the crystal's structure and ground state.", "r²SCAN can give a metal moments that are too large, or that the real one lacks, and can choose the wrong order."], "structure": {"cell": {"a": 8.015, "c": 3.667}, "sites": [["Sc", "3f", 0.3974, 0, 0], ["Sc", "3g", 0.7518, 0, 0.5], ["Pd", "1a", 0, 0, 0], ["Sn", "2d", "1/3", "2/3", 0.5]], "relaxed_in": "r²SCAN", "starting_structure": "a calculated one from the Alexandria database"}, "ground_state": {"method": "r²SCAN", "program": "dft", "energy_above_hull_meV_per_atom": 31, "magnetic_order": "ferromagnetic"}, "notes_on_the_results": {"notes": ["The anisotropy is not settled, since the spins' response to spin–orbit coupling could not be solved."]}, "run_times": {"this_calculation": ["r²SCAN single point with force-theorem magnetic anisotropy, stopped by an error (9 atoms, 250 k-points, spin-polarised): 46 s on 16 vCPUs (AMD EPYC)."]}}